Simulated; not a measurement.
{"film": "amorphous Ga–Zn oxide (Ga:Zn = 1:5)", "defect": "an oxygen vacancy", "method": "Plane-wave PAW DFT in VASP 6.6.1, with the potentials In_d, Ga_d_GW, Zn, O and H, at 450 eV, in a periodic amorphous cell of about 72 metal atoms, made self-consistent at the one k-point (¼, ¼, ¼). Each run begins with a rough one in PBEsol, which in a charged cell gives a BRMIX warning, as it starts from neutral atoms. Every run is a single point at a structure that r²SCAN relaxed in our DFT code, in a cell that a learned potential had quenched. A defect's structure is a minimum from a search about one site. It needn't be the lowest there, nor its charge the stable one. The cell has one defect for about 100 O, and a uniform background cancels any charge. Its O are matched to the perfect film's by the least movement, which also names any vacant site, and a distance from the defect is from the nearest of that site and its H. r²SCAN and LAK are meta-GGAs, and HSE06 is a screened hybrid. A hyperfine coupling, as ESR or ENDOR sees it, is between the cell's one unpaired electron and a nucleus, with the atoms at rest, scalar relativity and no spin–orbit coupling. It has an isotropic (Fermi contact) part and a dipolar one, and its principal values include both. The core's polarisation is included for O, and left out for the metals. The nuclear g-factors are 5.586 for ¹H, −0.758 for ¹⁷O, 1.231 for ¹¹⁵In, 1.344 for ⁶⁹Ga and 0.350 for ⁶⁷Zn, from PySCF's table. An atom's spin is that within its own sphere, so the atoms' spins add up to less than one, and H's small sphere holds only about 37% of a neutral H atom's. The spread is the share of the atoms over which the spin lies, by the participation ratio of their spins' sizes. The pattern's standard deviation is that in field of all the ESR lines together, resolved splittings included, from the couplings of all the cell's In, Ga and H, taken as those isotopes, over all directions, at a g of 2 and in a much greater field. It isn't one line's width, and where one nucleus gives most of it, ESR may see separate lines. In, Ga and Zn count as bonded to O within 2.65, 2.35 and 2.5 Å, and to H within 2.45, 2.2 and 2.25, and H to O within 1.3.", "film's_making": "The film is modelled by 7 cubic, periodic and stoichiometric cells of 150 atoms, with no surface and no hydrogen of their own. A learned potential cooled each from a melt, at 30 K/ps from 1,900 to 700 K, at no pressure. Most compositions were cooled more slowly, but those like this one then tend to crystallise. 1 more of this film's cells was dropped for beginning to crystallise. r²SCAN relaxed the cells to zero pressure, though a cube keeps a shear stress of about 1 GPa, and aged them: it put a vacancy (neutral, and +2) or a proton at each O, or a hydride beside each metal atom, relaxed, undid that and relaxed again, and kept any form that was over 0.04 eV lower with no O–O or metal–metal bond. A wider search can still find lower ones. A sputtered or ALD film isn't made so, and its structure may differ.", "known_errors": "Such a form is almost never the stable one, and many sites have none. Of about 2,100, 99% lay over the mean of the two neighbouring charges in HSE06, and a neutral H atom by 1.7 to 3.2 eV. In eight small radicals in r²SCAN, each element's largest principal values were on average within 3% of those of PySCF with all electrons. In another, whose spin lies in a p orbital of O, r²SCAN's isotropic part there was 50% too large, and HSE06's 4%. At a Zn with spin in its d shell, the core's term that is left out can exceed the isotropic coupling. In six defects' cells in r²SCAN, four k-points moved the largest isotropic coupling by at most 3%, though in three the gap closed, so a larger cell, which wasn't tried, might not hold the electron so. LAK's and HSE06's values are at r²SCAN's structure, and would differ at their own. No second code has repeated a film.", "lab_check": "Against the largest principal values at ten nuclei, of interstitial Zn in ZnSe, H in CaF₂, muonium in MgO and the radicals ZnH, GaO and InO, HSE06's median miss was 5%, with eight within 30%, which passes our bars of 15% and three quarters. r²SCAN's was 5%, and LAK's 6%. But the only Ga and In among them, in GaO and InO, were 46 and 68% too small in HSE06, 30 and 44% in r²SCAN, and 10 and 12% in LAK. We found no measured coupling of a vacancy, or in a film.", "series": "Hyperfine couplings: oxygen vacancies in amorphous Ga–Zn oxide (Ga:Zn = 1:5)", "cell": {"name": "cell 6, site 72", "atoms_with_no_defect": "Ga12 Zn60 O78", "side_Å": 12.24, "film's_density_g/cm³": 5.27}, "charge": "+1", "metals_about_the_vacant_site_in_the_perfect_film": "Ga2Zn", "about_this_form": ["This form is a minimum in r²SCAN, but not in HSE06. Relaxing it in HSE06 in our DFT code led to another structure, with a move of 0.5 Å. All values here, HSE06's included, are at r²SCAN's structure."], "electrons": "one more than O²⁻, OH⁻, H⁻ and H₂ need", "spin's_spread": {"r²SCAN": 0.062, "LAK": 0.06, "HSE06": 0.053}, "atom_with_the_most_spin_in_its_sphere": {"r²SCAN": "Ga 8", "LAK": "Ga 8", "HSE06": "Ga 8"}, "nuclei,_which_are_any_H_and_the_atoms_with_the_most_spin_or_contact_density": [{"nucleus": "⁶⁹Ga of atom 8", "neighbours": "O at 1.80, 1.83 and 1.89 Å; nearest metal Ga at 2.67 Å", "from_the_defect_Å": 1.67, "in_the_perfect_film": "O at 1.81, 1.81, 1.83 and 1.89 Å; nearest metal Zn at 2.95 Å", "moved_from_there_Å": 0.23, "spin_in_s,_p_and_d": {"r²SCAN": "0.042 0.089 0.014", "LAK": "0.044 0.091 0.014", "HSE06": "0.047 0.097 0.016"}, "isotropic_coupling_MHz": {"r²SCAN": 759, "LAK": 787, "HSE06": 831}, "principal_values_MHz": {"r²SCAN": [696, 697, 884], "LAK": [719, 720, 922], "HSE06": [763, 765, 965]}}, {"nucleus": "⁶⁹Ga of atom 4", "neighbours": "O at 1.80, 1.81 and 1.87 Å; nearest metal Ga at 2.67 Å", "from_the_defect_Å": 1.4, "in_the_perfect_film": "O at 1.82, 1.83, 1.86 and 1.93 Å; nearest metal Ga at 3.01 Å", "moved_from_there_Å": 0.84, "spin_in_s,_p_and_d": {"r²SCAN": "0.034 0.079 0.017", "LAK": "0.035 0.080 0.016", "HSE06": "0.037 0.086 0.018"}, "isotropic_coupling_MHz": {"r²SCAN": 619, "LAK": 632, "HSE06": 657}, "principal_values_MHz": {"r²SCAN": [560, 564, 734], "LAK": [568, 573, 756], "HSE06": [593, 597, 780]}}, {"nucleus": "¹⁷O of atom 122", "neighbours_(and_how_many_O_each_metal_has)": "Ga at 1.81 Å (3 O), Zn at 1.94 Å (4 O), Zn at 2.02 Å (4 O)", "from_the_defect_Å": 2.66, "in_the_perfect_film": "Ga at 1.83 Å (4 O), Zn at 1.93 Å (4 O), Zn at 2.02 Å (4 O)", "moved_from_there_Å": 0.33, "spin_in_s,_p_and_d": {"r²SCAN": "0.005 0.098 0.000", "LAK": "0.005 0.099 0.000", "HSE06": "0.005 0.097 0.000"}, "isotropic_coupling_MHz": {"r²SCAN": -38.4, "LAK": -43.2, "HSE06": -36.4}, "principal_values_MHz": {"r²SCAN": [-18.9, -19.2, -77.0], "LAK": [-24.7, -25.3, -79.6], "HSE06": [-16.9, -17.3, -75.0]}}, {"nucleus": "¹⁷O of atom 138", "neighbours_(and_how_many_O_each_metal_has)": "Ga at 1.80 Å (3 O), Zn at 1.94 Å (4 O), Zn at 2.00 Å (5 O)", "from_the_defect_Å": 3.05, "in_the_perfect_film": "Ga at 1.81 Å (4 O), Zn at 1.92 Å (4 O), Zn at 1.98 Å (5 O)", "moved_from_there_Å": 0.14, "spin_in_s,_p_and_d": {"r²SCAN": "0.002 0.064 0.000", "LAK": "0.003 0.066 0.000", "HSE06": "0.003 0.064 0.000"}, "isotropic_coupling_MHz": {"r²SCAN": -18.1, "HSE06": -16.6}, "principal_values_MHz": {"r²SCAN": [-5.2, -5.4, -43.8], "LAK": [-8.3, -8.8, -45.2], "HSE06": [-3.7, -3.9, -42.3]}}, {"nucleus": "⁶⁷Zn of atom 36", "neighbours": "O at 1.94, 1.95, 1.98 and 2.00 Å; nearest metal Zn at 2.70 Å", "from_the_defect_Å": 4.2, "in_the_perfect_film": "O at 1.93, 1.96, 1.98 and 2.02 Å; nearest metal Zn at 2.69 Å", "moved_from_there_Å": 0.11, "spin_in_s,_p_and_d": {"r²SCAN": "0.002 0.005 0.006", "LAK": "0.002 0.005 0.006", "HSE06": "0.002 0.005 0.004"}, "isotropic_coupling_MHz": {"r²SCAN": 6.5, "LAK": 6.8, "HSE06": 6.2}, "principal_values_MHz": {"r²SCAN": [4.4, 5.2, 9.8], "LAK": [4.9, 5.6, 10.0], "HSE06": [4.7, 5.1, 8.9]}}, {"nucleus": "⁶⁷Zn of atom 55", "neighbours": "O at 1.89, 1.93, 1.94 and 2.02 Å; nearest metal Ga at 2.95 Å", "from_the_defect_Å": 3.18, "in_the_perfect_film": "O at 1.94, 1.95, 1.97 and 2.02 Å; nearest metal Ga at 2.98 Å", "moved_from_there_Å": 0.34, "spin_in_s,_p_and_d": {"r²SCAN": "-0.001 -0.001 0.001", "LAK": "-0.001 -0.002 0.000", "HSE06": "-0.001 -0.001 0.000"}, "isotropic_coupling_MHz": {"r²SCAN": -4.8, "LAK": -5.4, "HSE06": -4.4}, "principal_values_MHz": {"r²SCAN": [-4.6, -4.8, -5.0], "LAK": [-5.2, -5.4, -5.5], "HSE06": [-4.2, -4.4, -4.5]}}], "ESR_pattern's_standard_deviation_mT": {"whole": {"r²SCAN": 39.4, "LAK": 40.7, "HSE06": 42.6}, "without_the_nucleus_that_adds_most": {"r²SCAN": 24.9, "LAK": 25.5, "HSE06": 26.5}}, "run_times": ["r²SCAN single point with spin, and hyperfine couplings, in VASP (149 atoms): 707 s on 16 vCPUs (Intel Xeon).", "LAK single point with spin, and hyperfine couplings, in VASP (149 atoms): 1,264 s on 16 vCPUs (AMD EPYC).", "HSE06 single point with spin, and hyperfine couplings, in VASP (149 atoms): 3,575 s on 32 vCPUs (AMD EPYC)."]}